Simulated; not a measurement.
{"formula": "CaAl2Te4", "space_group": "P4/nbm", "property": "point defect", "of": {"defect": "Mn on Al's site", "site": ["Al", "2c", 0.75, 0.25, 0]}, "method": {"name": "HSE06 supercell at one k-point, with the atoms held where r²SCAN+rVV10 left them after a search in PBEsol, and corrected for its size", "program": "VASP 6.6.1, with our DFT code for the band gap and the permittivities, and pydefect 0.10.1 for the correction", "known_error": "Twelve levels of V to Ni in five semiconductors, none an oxide or halide, lay 0.2 eV too near the valence band on average and up to 0.75."}, "notes": ["Charges from +4 to −2 were calculated, in a supercell of 56 atoms whose images lie 13.2 Å apart. There, at one mean-value k-point, away from Γ, VASP relaxed 41 defect structures with PBEsol, and then, with r²SCAN+rVV10, the best at each charge that the defect held. A relaxation stops, often at its first step in the second functional, once it is predicted to gain under 4 meV more in the first or 8 meV in the second, and that gain is counted. One that runs out of steps may have up to 50 meV left. The size correction (after Kumagai and Oba) uses a static permittivity of 12.2 to 12.9 by axis. Of two sites it is on the one that is lowest at a charge of +4, by 0.07 eV in PBEsol. Its other charges were started only there, and on another site its levels may differ.", "Where Mn has a partly filled d or f shell, its levels are less sure, since its structures and spins come from semilocal functionals, and a hybrid too can misplace such a shell.", "Only the nearest neighbours are listed, so longer bonds may be left out.", "The remaining notes are on the crystal's structure and ground state.", "The gap in r²SCAN+rVV10 is typically 20 to 30% too narrow, by our tests.", "With spin–orbit coupling a gap in r²SCAN+rVV10 is usually too narrow, so it needn't be nearer the real one than the gap without."], "structure": {"origin_choice": 2, "cell": {"a": 8.08, "c": 6.703}, "sites": [["Ca", "2a", 0.25, 0.25, 0], ["Al", "2c", 0.75, 0.25, 0], ["Al", "2d", 0.75, 0.25, 0.5], ["Te", "8m", 0.0725, 0.9275, 0.2474]], "relaxed_in": "r²SCAN+rVV10", "starting_structure": "a calculated one, made by putting other elements into a structure from the Materials Project or the Crystallography Open Database and relaxing it with the learned potential PET-OMat"}, "values": {"host_band_gap_eV": 1.98, "stable_charges": [0, -1], "transition_levels": [{"charges": "0/-1", "above_valence_band_eV": 0.33, "below_conduction_band_eV": 1.65}]}, "ground_state": {"method": "r²SCAN+rVV10", "program": "our DFT code", "energy_above_hull_meV_per_atom": 7, "magnetic_order": "none"}, "notes_on_the_results": {"notes": ["VASP then ran HSE06 on four of the defect's structures and on the perfect cell, with the atoms held. Those are the states that were stable in r²SCAN or might become so, with any other spin that lay lowest in PBEsol but that neither of the two could hold, and the hybrid hasn't tested any other charge. The valence-band top is the perfect cell's highest level, moved by r²SCAN's step from its k-point to the true top, and the gap of 2.0 eV is HSE06's by our DFT code. These values leave out spin–orbit coupling, which narrows the ground state's gap by 0.12 eV.", "As the Fermi level rises through the gap, the defect's charge goes from 0 to −1. (0/−1) lies 0.33 eV above the valence-band top and 1.65 eV below the conduction-band bottom. No positive state was found to be stable in the gap (though the crossing (+1/0) lies only 0.04 eV inside the valence band).", "Counting from the valence-band top, the study from r²SCAN+rVV10's energies, in the same gap, has (+1/0) at 0.18 eV; (0/−1) at 0.57 eV.", "At a charge of 0, with four unpaired electrons and 90% of the atoms' spin on one Mn, it has 4 Te at 2.66 Å, where Al had 4 Te at 2.62 Å. At a charge of −1, with five unpaired electrons and 98% of the atoms' spin on one Mn, it has 4 Te at 2.72 Å and 2 Al at 3.29 Å, where Al had 4 Te at 2.62 Å and 2 Al at 3.35 Å.", "In HSE06 some of the charge is in a band at a charge of −2, so that state is left out."]}, "run_times": {"this_property": ["Our DFT code, r²SCAN single point, 2 runs (14 atoms): 10 s (24 k-points) and 15 s (96 k-points) on 4 vCPUs (AMD EPYC).", "Our DFT code, r²SCAN single point with band energies (14 atoms, 24 k-points, bands at 53 k-points): 12 s on 16 vCPUs (AMD EPYC).", "Our DFT code, r²SCAN single point with band energies (14 atoms, 24 k-points, bands at 28 k-points): 20 s on 4 vCPUs (AMD EPYC).", "Our DFT code, HSE06 single point with band energies (14 atoms, 36 k-points, bands at 1 k-point): 53 s on 16 vCPUs (AMD EPYC).", "Our DFT code, r²SCAN single point with band energies (14 atoms, 54 k-points, bands at 4 k-points): 14 s on 4 vCPUs (Intel Xeon).", "Our DFT code, r²SCAN DFPT Γ-point phonons, permittivity and Born charges with their ground state (14 atoms, 36 k-points, further k-points of its own for the field's response): 1.8 min on 16 vCPUs (Intel Xeon).", "pydefect, finite-size charge corrections, 45 runs: 2 to 4 s each on 4 vCPUs, summing to 1.7 min.", "Its runs, timed or not, include those on the perfect crystal, and the semilocal search for the defect's structures."]}}